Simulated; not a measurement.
{"formula": "Li2AlF5", "space_group": "Cmcm", "property": "Bader charges", "method": {"name": "r²SCAN, with Bader's analysis of the density", "program": "our DFT code", "known_error": "In our tests on over 100 crystals, our DFT code's and VASP's mean charges of an element differed by 0.01 e in the median, and by about 0.3 e at most, in perchlorates, where our DFT code's match a calculation with all the electrons."}, "notes": ["A Bader charge is not an oxidation state: in a salt it's usually smaller, and in an alloy it also counts how the atoms share the space.", "Our own script averages the atoms' charges, and gives any maximum of the density on a bond between two like atoms of a non-metal or metalloid to those atoms.", "The remaining notes are on the crystal's structure and ground state.", "The gap of a halide in r²SCAN is typically 25 to 35% too narrow, by our tests."], "structure": {"cell": {"a": 3.602, "b": 9.882, "c": 9.649}, "sites": [["Li", "8f", 0, 0.1214, 0.0661], ["Al", "4c", 0, 0.8132, 0.25], ["F", "4c", 0, 0.2984, 0.25], ["F", "8f", 0, 0.0606, 0.6195], ["F", "8f", 0, 0.3133, 0.6129]], "relaxed_in": "r²SCAN", "starting_structure": "a calculated one from the Alexandria database"}, "values": {"mean_charges_e": {"Li": 0.92, "Al": 2.64, "F": -0.9}, "mean_basin_volumes_Å3": {"Li": 3.1, "Al": 3.0, "F": 15.3}}, "ground_state": {"method": "r²SCAN", "program": "our DFT code", "energy_above_hull_meV_per_atom": 19, "magnetic_order": "none"}, "run_times": {"this_property": ["Our DFT code, r²SCAN single point with Bader charges (16 atoms, 240 k-points): 23 s on 4 vCPUs (Intel Xeon)."]}}